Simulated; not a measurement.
{"formula": "Sr2TmNbO6", "space_group": "Imm2", "property": "elastic stiffness", "method": {"name": "r²SCAN, from the stresses under small strains with the atoms relaxed, at 0 K", "program": "our DFT code", "known_error": "In our tests of r²SCAN on semiconductors and insulators without moments, the bulk modulus was typically 6% from the measured one (167 crystals), and the shear modulus 4%, mostly too high (57)."}, "notes": ["The remaining notes are on the crystal's structure and ground state.", "Tm is calculated as trivalent, with its 4f electrons held in the core, so their moment and levels are left out. Its PAW file is pslibrary's, regenerated with an added f projector that was set by agreement with VASP.", "Tm's empty 4f level may really lie below the conduction band, and narrow the gap.", "The gap in r²SCAN is usually too narrow, unless a real 4f level lies inside it."], "caution": "Some of these results are doubtful; see the notes after them.", "structure": {"cell": {"a": 5.847, "b": 8.267, "c": 5.883}, "sites": [["Sr", "4d", 0, 0.2506, 0], ["Tm", "2a", 0, 0, 0.4759], ["Nb", "2b", 0, 0.5, 0.4731], ["O", "4c", 0.2538, 0, 0.1974], ["O", "4c", 0.2684, 0, 0.7201], ["O", "4d", 0, 0.2611, 0.4546]], "relaxed_in": "r²SCAN", "starting_structure": "a calculated one from the Materials Project"}, "values": {"bulk_modulus_GPa": null, "shear_modulus_GPa": null, "young_modulus_GPa": null, "poisson_ratio": null, "elastically_stable": null, "elastic_constants_GPa": null, "density_g_per_cm3": 6.23}, "ground_state": {"method": "r²SCAN", "program": "our DFT code", "energy_above_hull_meV_per_atom": 53, "magnetic_order_without_4f_moments": "none"}, "notes_on_the_results": {"notes": ["A strain of about 1% moves atoms by up to 0.56 Å, and that cell ends about 44 meV per atom below the relaxed crystal. So the crystal is unstable, or only a small barrier keeps it from a lower structure, and there are no reliable elastic constants. Atoms of the site O3, counting that element's sites in the structure's order, move furthest, one of them roughly along c, under the strain ε₁ = −1%, ε₄ = −1.5% (x along a and y in the plane of a and b).", "A linear fit to the stresses all the same gives, in GPa, C₁₁ = 244, C₁₂ = 75.5, C₁₃ = 101, C₂₂ = 335, C₂₃ = 74.8, C₃₃ = 244, C₄₄ = 27.2, C₅₅ = 85.1, C₆₆ = 115 (atoms relaxed under strains of about 1%, x along a and y in the plane of a and b). Hill's mean of those gives a bulk modulus of 147 GPa and a shear modulus of 73.2 GPa. These numbers may be far off, and don't count as results.", "That fit includes the lower structure's stress, so its numbers aren't this crystal's.", "The remaining notes are on the crystal's structure and ground state.", "The crystal's relaxation began in space group Pnn2 with 20 atoms in the primitive cell, and ended within 0.03 Å of the higher symmetry of space group Imm2.", "The crystal lies 53 meV per atom above another structure of this formula, one built by analogy with a form of Sr₂LuNbO₆, in space group P2_1/c."]}, "run_times": {"this_property": ["Our DFT code, r²SCAN relaxation in a fixed cell for the elastic constants, 6 runs (10 atoms, 5×5×5 k-mesh): from 19 s (8 steps) to 24 s (9 steps) on 16 vCPUs (AMD EPYC), summing to 2.2 min."]}}